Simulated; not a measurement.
{"material": "amorphous SiO₂/largely crystalline HfO₂ with an oxide layer of 75% Ta and 25% Ce", "family": "dipole layers between amorphous silica and largely crystalline hafnia", "design": {"dopant": "Ce", "codopant": "Ta", "share": 75}, "added_cations_1e14_per_cm2": {"Ce": 1.81, "Ta": 5.44}, "method": "Learned potentials made this structure. NEP89 quenched the two films, and PET-MAD relaxed them, and then, with every mass set to 25 u, melted the middle of the stack at 5000 K, held it at 3200 K for 4.5 ps, cooled it to 1400 K in 9 ps and then to 100 K, and relaxed it. r²SCAN at 500 eV (PAW, Γ point, dipole correction) then relaxed it for up to 12 steps, towards 0.12 eV/Å. Atoms tagged 0 stayed where the potentials put them, and those tagged 2 moved as one body. The undoped stacks' and crystalline oxides' values were calculated beforehand in the DFT code, with the same PAW files. A threshold shift is the vacuum step of a blank, which is the same stack with a layer of HfO₂, less this stack's.", "check_against_measurements": "This method missed its check: for six elements, differences between mean shifts were 0.32 V off, where 0.25 was allowed and predicting no change gives 0.44. That supports a large change's direction, and not its size. The other quantities are unchecked. No measured shift was compared for Ce.", "limits": "There is no silicon channel, gate metal or fixed charge, and the layer was put at the interface by hand. The potentials have no explicit long-range electrostatics. PET-MAD's energies favour large dipoles more than r²SCAN's do, so it probably exaggerates differences between layers. The slab's free faces can set its gap. The melt's height is fixed by an assumed volume for each oxide, which the added thickness mostly repeats.", "note": "This is one small glass. Its step scatters from glass to glass by 0.6 to 1.2 V, depending on the layer, so only the mean of many is a prediction. A state's shares are as the DFT code divides it among the atoms, and another division would give other shares.", "zero_of_the_shifts": "The blank only adds HfO₂ to HfO₂, which should shift nothing, yet its vacuum step lies 0.26 ± 0.05 V from that of the stack with no layer, for an unknown cause. So the zero of these shifts is unsure by about that much, and those from the blank were mostly more negative than the measured ones.", "threshold_shift_of_all_cells_V": {"mean": -0.377, "standard_error": 0.063, "cells": 125, "mean_from_the_stack_with_no_layer": -0.113}, "r2SCAN": {"vacuum_step_hafnia_less_silica_eV": -1.688, "slab_gap_eV": 1.723, "highest_filled_state_shares": {"O": 0.96, "Si": 0.04, "Hf": 0.0, "Ta": 0.0, "Ce": 0.0}, "lowest_empty_state_shares": {"O": 0.03, "Si": 0.0, "Hf": 0.0, "Ta": 0.0, "Ce": 0.96}, "threshold_shift_V": 0.661, "largest_force_left_eV_per_angstrom": 0.09, "dopants": {"Ce": {"effective_coordination_number": 5.53, "oxygen_bond_angstrom": 2.248, "share_of_its_oxygens_on_Si": 0.15, "share_of_its_oxygens_on_Hf": 0.69}, "Ta": {"effective_coordination_number": 4.61, "oxygen_bond_angstrom": 1.911, "share_of_its_oxygens_on_Si": 0.22, "share_of_its_oxygens_on_Hf": 0.7}}, "Si_O_Si_bridges": 43, "oxygens_on_one_Si": 10, "O_O_bonds": 0}, "structure_from_the_learned_potentials": {"cell_angstrom": [10.5, 10.5, 29.0], "elements": "O Si O Si O O O O O O Si O Si O O O O Si O Si O O O Si O O Si O O O O Si Si Si O O Si O Si O O O O O O O Si Si Si O Si O Si Si O Si O O O O Si O Si Si O O O O O O Si O O Hf O O O O O O O Hf O O Hf O O Hf Hf Hf Hf O O O O O Hf O O O O O Hf O Hf Hf Hf O Hf O Hf Hf O O O Hf O Hf Hf O O O O Hf O O O O O O Hf O O Hf O O Hf O O Hf Hf O O O O O Ta Ta Ce Ta O O O O O Ta O O O O O O Ce O O Ta O O O O Ta", "tags": "100011000101101101011011100110011111000111001110001001111000010000000100112112122211122211122211212112212121122112112112212212222112221121122211111111111111111111111111111", "positions_angstrom": [[1.455, 2.975, 10.266], [8.499, 0.38, 6.226], [6.005, 5.307, 7.818], [9.253, 5.872, 6.761], [6.633, 1.166, 11.389], [6.791, 3.566, 9.866], [2.183, 1.842, 8.007], [8.112, 10.235, 7.669], [0.698, 2.908, 6.086], [6.262, 9.559, 9.719], [9.8, 2.844, 6.933], [8.475, 5.313, 10.464], [0.991, 1.851, 9.161], [5.594, 0.103, 7.199], [3.267, 4.328, 11.766], [8.944, 2.145, 10.764], [1.512, 9.627, 7.675], [7.044, 10.07, 11.107], [10.091, 1.973, 8.27], [8.86, 6.759, 9.709], [4.32, 4.102, 9.429], [7.318, 10.379, 5.214], [7.035, 1.35, 8.936], [4.226, 5.065, 10.707], [6.783, 9.353, 12.497], [7.854, 5.862, 5.928], [1.434, 7.113, 5.911], [8.642, 10.058, 10.729], [2.757, 8.712, 9.605], [1.994, 0.681, 5.646], [9.397, 4.352, 7.299], [0.455, 6.674, 11.806], [9.733, 0.717, 11.079], [1.704, 3.849, 11.611], [3.117, 7.168, 14.553], [4.138, 8.49, 11.88], [5.011, 2.874, 6.011], [5.503, 6.865, 5.71], [4.252, 7.87, 5.718], [7.512, 7.397, 10.483], [1.855, 7.516, 11.86], [0.562, 0.608, 10.125], [9.069, 6.907, 8.024], [4.816, 9.271, 5.002], [10.187, 7.29, 10.489], [3.548, 6.423, 10.182], [5.374, 2.537, 15.084], [2.5, 8.381, 8.067], [2.096, 2.129, 6.402], [8.59, 2.023, 6.203], [3.09, 7.791, 10.858], [5.71, 4.23, 5.43], [5.738, 3.947, 8.694], [7.226, 5.989, 11.361], [7.398, 5.899, 12.976], [7.386, 2.115, 10.281], [0.776, 5.141, 11.441], [1.685, 7.072, 7.531], [0.053, 6.23, 5.793], [9.991, 10.393, 5.92], [1.025, 9.971, 6.145], [1.431, 3.183, 13.08], [6.66, 10.376, 8.381], [6.28, 5.552, 6.217], [3.852, 8.416, 7.185], [5.303, 1.534, 5.129], [3.381, 3.003, 5.977], [5.571, 2.79, 7.555], [1.128, 8.597, 5.317], [10.154, 0.611, 12.618], [5.718, 0.02, 5.576], [2.946, 6.941, 5.226], [7.91, 2.593, 19.932], [6.754, 9.447, 14.458], [6.357, 9.258, 22.178], [8.442, 0.788, 18.106], [3.247, 7.956, 17.371], [6.354, 4.011, 22.179], [1.098, 0.586, 20.427], [8.107, 3.685, 23.99], [8.107, 8.936, 23.991], [4.605, 5.125, 22.473], [10.349, 6.77, 13.29], [8.109, 5.863, 15.746], [9.906, 6.793, 19.759], [9.856, 9.259, 22.174], [1.113, 1.243, 23.938], [8.105, 10.374, 22.464], [6.397, 1.263, 19.913], [2.894, 1.291, 19.794], [7.868, 9.233, 18.381], [9.859, 1.284, 21.983], [4.607, 1.243, 23.937], [2.853, 4.012, 22.18], [6.173, 7.603, 14.639], [1.166, 6.19, 16.321], [4.607, 10.373, 22.465], [4.53, 0.013, 20.354], [1.104, 3.683, 23.998], [1.275, 7.929, 19.425], [8.221, 5.376, 20.337], [6.356, 6.535, 21.988], [2.855, 7.789, 23.569], [6.515, 5.051, 18.476], [2.855, 2.536, 23.565], [4.562, 9.156, 18.609], [9.856, 2.538, 23.566], [4.788, 2.444, 19.679], [1.078, 4.224, 17.695], [1.102, 8.936, 23.992], [1.106, 5.124, 22.472], [0.146, 10.39, 14.367], [8.116, 10.441, 20.32], [2.858, 1.289, 21.977], [8.103, 7.801, 19.9], [2.816, 6.57, 19.941], [4.602, 3.683, 23.993], [8.37, 4.095, 18.663], [6.365, 6.58, 19.813], [9.859, 4.008, 22.178], [8.099, 1.246, 23.935], [1.084, 5.502, 20.363], [1.112, 6.496, 23.941], [1.105, 10.375, 22.464], [6.498, 1.3, 14.898], [2.86, 6.539, 21.985], [2.854, 9.263, 22.183], [9.856, 6.535, 21.988], [8.108, 6.495, 23.943], [0.874, 9.006, 15.963], [9.765, 1.281, 19.706], [6.354, 1.286, 21.979], [4.607, 8.933, 23.991], [6.357, 7.787, 23.569], [9.724, 8.255, 17.965], [6.245, 7.942, 18.212], [9.856, 7.791, 23.567], [4.558, 5.333, 20.291], [6.065, 10.484, 18.405], [6.354, 2.538, 23.563], [8.108, 5.125, 22.47], [4.606, 6.492, 23.947], [2.424, 2.853, 18.593], [9.388, 1.197, 15.329], [4.686, 9.777, 14.534], [9.878, 5.465, 18.233], [6.59, 5.759, 14.765], [1.126, 9.166, 17.826], [4.548, 3.955, 18.137], [3.446, 8.782, 13.633], [0.561, 3.47, 15.985], [7.476, 9.809, 16.357], [5.68, 5.499, 11.238], [3.9, 2.397, 14.455], [5.232, 2.552, 16.714], [2.032, 2.874, 14.859], [1.561, 1.164, 15.194], [10.228, 3.017, 18.828], [0.262, 0.194, 18.178], [4.475, 7.82, 20.035], [6.077, 3.905, 14.541], [7.919, 3.11, 16.952], [9.919, 7.186, 15.342], [2.807, 10.256, 18.396], [9.069, 8.998, 14.468], [7.923, 1.343, 16.339], [1.904, 9.689, 13.503], [4.984, 5.816, 16.127], [2.809, 5.517, 18.216], [2.9, 4.252, 16.142], [3.136, 6.334, 16.272]]}, "structure_after_r2SCAN": {"cell_angstrom": [10.5, 10.5, 29.0], "elements": "O Si O Si O O O O O O Si O Si O O O O Si O Si O O O Si O O Si O O O O Si Si Si O O Si O Si O O O O O O O Si Si Si O Si O Si Si O Si O O O O Si O Si Si O O O O O O Si O O Hf O O O O O O O Hf O O Hf O O Hf Hf Hf Hf O O O O O Hf O O O O O Hf O Hf Hf Hf O Hf O Hf Hf O O O Hf O Hf Hf O O O O Hf O O O O O O Hf O O Hf O O Hf O O Hf Hf O O O O O Ta Ta Ce Ta O O O O O Ta O O O O O O Ce O O Ta O O O O Ta", "tags": "100011000101101101011011100110011111000111001110001001111000010000000100112112122211122211122211212112212121122112112112212212222112221121122211111111111111111111111111111", "positions_angstrom": [[1.457, 2.978, 10.237], [8.499, 0.38, 6.226], [6.005, 5.307, 7.818], [9.253, 5.872, 6.761], [6.649, 1.168, 11.386], [6.792, 3.575, 9.866], [2.183, 1.842, 8.007], [8.112, 10.235, 7.669], [0.698, 2.908, 6.086], [6.237, 9.569, 9.713], [9.8, 2.844, 6.933], [8.477, 5.344, 10.466], [0.994, 1.847, 9.145], [5.594, 0.103, 7.199], [3.249, 4.373, 11.745], [8.947, 2.148, 10.718], [1.512, 9.627, 7.675], [7.047, 10.076, 11.075], [10.091, 1.973, 8.27], [8.864, 6.78, 9.69], [4.32, 4.096, 9.429], [7.318, 10.379, 5.214], [7.024, 1.352, 8.933], [4.231, 5.081, 10.685], [6.782, 9.342, 12.455], [7.854, 5.862, 5.928], [1.434, 7.113, 5.911], [8.638, 10.054, 10.684], [2.76, 8.743, 9.595], [1.994, 0.681, 5.646], [9.397, 4.352, 7.299], [0.471, 6.701, 11.744], [9.726, 0.719, 11.018], [1.693, 3.88, 11.553], [3.032, 7.23, 14.432], [4.166, 8.519, 11.83], [5.011, 2.874, 6.011], [5.503, 6.865, 5.71], [4.252, 7.87, 5.718], [7.5, 7.427, 10.416], [1.89, 7.518, 11.818], [0.572, 0.598, 10.1], [9.069, 6.907, 8.024], [4.816, 9.271, 5.002], [10.19, 7.332, 10.452], [3.584, 6.443, 10.128], [5.315, 2.627, 14.924], [2.5, 8.381, 8.067], [2.096, 2.129, 6.402], [8.59, 2.023, 6.203], [3.124, 7.803, 10.813], [5.71, 4.23, 5.43], [5.738, 3.947, 8.694], [7.219, 6.044, 11.325], [7.396, 6.025, 12.943], [7.384, 2.122, 10.268], [0.78, 5.175, 11.35], [1.685, 7.072, 7.531], [0.053, 6.23, 5.793], [9.991, 10.393, 5.92], [1.025, 9.971, 6.145], [1.362, 3.207, 13.002], [6.66, 10.376, 8.381], [6.28, 5.552, 6.217], [3.852, 8.416, 7.185], [5.303, 1.534, 5.129], [3.381, 3.003, 5.977], [5.571, 2.79, 7.555], [1.128, 8.597, 5.317], [10.123, 0.641, 12.559], [5.718, 0.02, 5.576], [2.946, 6.941, 5.226], [7.799, 2.726, 19.662], [6.563, 9.529, 14.38], [6.26, 9.395, 21.957], [8.378, 0.905, 17.892], [3.209, 8.002, 17.256], [6.258, 4.148, 21.959], [1.005, 0.669, 20.193], [8.011, 3.822, 23.77], [8.01, 9.074, 23.77], [4.508, 5.262, 22.252], [10.353, 6.788, 13.219], [7.983, 5.987, 15.72], [9.821, 6.932, 19.556], [9.759, 9.396, 21.954], [1.017, 1.38, 23.717], [8.009, 10.511, 22.244], [6.305, 1.396, 19.702], [2.807, 1.402, 19.591], [7.787, 9.364, 18.203], [9.762, 1.422, 21.763], [4.511, 1.38, 23.716], [2.756, 4.149, 21.959], [5.997, 7.671, 14.536], [1.107, 6.214, 16.178], [4.511, 10.51, 22.245], [4.446, 0.128, 20.135], [1.007, 3.82, 23.777], [1.2, 8.091, 19.255], [8.14, 5.511, 20.115], [6.26, 6.672, 21.768], [2.759, 7.926, 23.349], [6.422, 5.17, 18.279], [2.759, 2.673, 23.344], [4.497, 9.277, 18.42], [9.76, 2.676, 23.345], [4.687, 2.56, 19.498], [1.002, 4.345, 17.543], [1.005, 9.073, 23.771], [1.009, 5.261, 22.252], [0.13, 10.447, 14.292], [8.024, 10.581, 20.102], [2.762, 1.426, 21.757], [8.011, 7.935, 19.71], [2.74, 6.723, 19.73], [4.505, 3.82, 23.773], [8.281, 4.248, 18.428], [6.28, 6.71, 19.605], [9.762, 4.145, 21.958], [8.002, 1.383, 23.714], [0.997, 5.649, 20.14], [1.016, 6.633, 23.721], [1.008, 10.512, 22.244], [6.425, 1.387, 14.698], [2.764, 6.676, 21.765], [2.758, 9.4, 21.962], [9.759, 6.672, 21.767], [8.011, 6.632, 23.723], [0.89, 9.04, 15.834], [9.681, 1.423, 19.48], [6.258, 1.423, 21.758], [4.511, 9.07, 23.77], [6.26, 7.924, 23.349], [9.662, 8.423, 17.82], [6.169, 8.07, 18.018], [9.76, 7.928, 23.346], [4.469, 5.463, 20.075], [5.992, 10.615, 18.187], [6.257, 2.675, 23.342], [8.011, 5.262, 22.25], [4.51, 6.629, 23.727], [2.343, 2.96, 18.418], [9.333, 1.292, 15.134], [4.554, 9.884, 14.472], [9.785, 5.625, 18.012], [6.507, 5.85, 14.684], [1.044, 9.348, 17.681], [4.47, 4.063, 17.961], [3.366, 8.848, 13.524], [0.494, 3.519, 15.865], [7.432, 9.905, 16.168], [5.682, 5.516, 11.231], [3.843, 2.465, 14.306], [5.211, 2.63, 16.559], [1.978, 2.912, 14.767], [1.554, 1.192, 15.134], [10.138, 3.179, 18.674], [0.195, 0.409, 17.902], [4.41, 7.955, 19.86], [6.005, 4.002, 14.382], [7.891, 3.241, 16.714], [9.854, 7.232, 15.258], [2.746, 10.384, 18.173], [9.116, 9.004, 14.415], [7.866, 1.472, 16.133], [1.839, 9.759, 13.331], [4.903, 5.847, 16.044], [2.734, 5.599, 18.061], [2.844, 4.315, 16.002], [3.065, 6.412, 16.14]]}, "run_times": ["melt and quench of 2 cells with the learned potential PET-MAD, 64 runs (171 atoms): 2,213 to 5,624 s each on 4 vCPUs (AMD EPYC, Intel Xeon).", "r²SCAN relaxation, 128 runs (171 atoms): 453 to 12,162 s each on 16 vCPUs (AMD EPYC, Intel Xeon).", "HSE06 single point, 4 runs (171 atoms): 829 to 1,451 s each on 16 vCPUs (Intel Xeon)."]}